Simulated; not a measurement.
{"formula": "Sc4P3Te", "space_group": "P6_3/mmc", "property": "Bader charges", "method": {"name": "r²SCAN, with Bader's analysis of the density", "program": "our DFT code", "known_error": "In our tests on over 100 crystals, our DFT code's and VASP's mean charges of an element differed by 0.01 e in the median, and by about 0.3 e at most, in perchlorates, where our DFT code's match a calculation with all the electrons."}, "notes": ["A Bader charge is not an oxidation state: in a salt it's usually smaller, and in an alloy it also counts how the atoms share the space.", "Our own script averages the atoms' charges, and gives any maximum of the density on a bond between two like atoms of a non-metal or metalloid to those atoms.", "Electrons between the atoms, as in an electride, count as an atom's unless the density has a maximum there.", "The values leave out spin–orbit coupling."], "values": {"mean_charges_e": {"Sc": 1.67, "P": -1.81, "Te": -1.26}, "mean_basin_volumes_Å3": {"Sc": 10.9, "P": 27.8, "Te": 35.0}}, "structure": {"cell": {"a": 3.845, "c": 25.318}, "sites": [["Sc", "4e", 0, 0, 0.1721], ["Sc", "4f", "1/3", "2/3", 0.0574], ["P", "2a", 0, 0, 0], ["P", "4f", "1/3", "2/3", 0.6191], ["Te", "2c", "1/3", "2/3", 0.25]], "relaxed_in": "r²SCAN", "starting_structure": "a calculated one from the Alexandria database"}, "ground_state": {"method": "r²SCAN", "program": "our DFT code", "energy_above_hull_meV_per_atom": 1, "magnetic_order": "none"}, "run_times": {"this_property": ["Our DFT code, r²SCAN single point with Bader charges (16 atoms, 338 k-points): 32 s on 4 vCPUs (AMD EPYC)."]}}